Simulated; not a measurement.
{"series": "BF* + H* → HF* + B*, on the clean faces of conductors", "what_changes": "the face", "about": "These values are gathered from the members' own records, and the series may have further members that aren't given here. A pair of members is compared in the methods that have both. The methods disagree on it if two put it in opposite orders, each by more than any stated margin, and it's otherwise too close to tell if one is within that margin. Signs are counted likewise. A percentage is null where the mean size is within the margin. Agreement between methods doesn't show that they're right.", "quantities": [{"quantity": "the reaction's energy, in eV", "methods_and_checks": ["Plane-wave PAW DFT. rev-vdW-DF2 made the structures and vibrations, from starts that learned potentials proposed, and r²SCAN+rVV10, optB88-vdW and RPBE are single points on those structures. optB88-vdW is close kin to rev-vdW-DF2, so their agreement shows little, and RPBE has no dispersion, so it binds large fragments too weakly. A star marks what is adsorbed. Each fragment is alone in its cell on a clean face, where a film that grows is crowded and rough. Energies are electronic, with no zero-point energy unless they say so. Against 9 binding energies of H, O and small molecules on Ru, Rh and Ir, derived from measurements, the mean absolute error was 0.33 eV (29% of the mean size) in rev-vdW-DF2, 0.49 (43%) in r²SCAN+rVV10, 0.33 (29%) in optB88-vdW and 0.29 (25%) in RPBE. In rev-vdW-DF2, all of them were too strong. RPBE's error is mostly that of NH₃ and two alkanes, which it binds too weakly or not at all. In rev-vdW-DF2, 7 differences between them of over 0.2 eV (0.61 on average) were 25% off, and 100% had the right sign. So rev-vdW-DF2 missed our pass mark (0.2 eV and 25%, with differences under 50% off and 85% right in sign). Trends between faces are barely tested. No measured case had a halogen, a precursor or a large ligand, or was on Mo or a compound."], "members": [{"member": "Ir(100)", "rev-vdW-DF2": 1.68, "r²SCAN+rVV10": 1.79, "optB88-vdW": 1.7, "RPBE": 1.49}, {"member": "Ir(111)", "rev-vdW-DF2": 2.23, "r²SCAN+rVV10": 2.32, "optB88-vdW": 2.25, "RPBE": 2.09}, {"member": "Ir(211)", "rev-vdW-DF2": 1.8, "r²SCAN+rVV10": 1.87, "optB88-vdW": 1.83, "RPBE": 1.71}, {"member": "Mo(110)", "rev-vdW-DF2": 2.05, "r²SCAN+rVV10": 2.07, "optB88-vdW": 2.08, "RPBE": 2.01}, {"member": "Mo(111)", "rev-vdW-DF2": 1.39, "r²SCAN+rVV10": 1.41, "optB88-vdW": 1.44, "RPBE": 1.29}, {"member": "Mo(321)", "rev-vdW-DF2": 1.67, "r²SCAN+rVV10": 1.71, "optB88-vdW": 1.72, "RPBE": 1.64}, {"member": "Pt(111)", "rev-vdW-DF2": 2.22, "r²SCAN+rVV10": 2.33, "optB88-vdW": 2.21, "RPBE": 2.08}, {"member": "Rh(100)", "rev-vdW-DF2": 1.42, "r²SCAN+rVV10": 1.44, "optB88-vdW": 1.45, "RPBE": 1.26}, {"member": "Rh(111)", "rev-vdW-DF2": 2.23, "r²SCAN+rVV10": 2.32, "optB88-vdW": 2.23, "RPBE": 2.08}, {"member": "Rh(211)", "rev-vdW-DF2": 1.46, "r²SCAN+rVV10": 1.49, "optB88-vdW": 1.51, "RPBE": 1.36}, {"member": "Ru(0001)", "rev-vdW-DF2": 2.12, "r²SCAN+rVV10": 2.14, "optB88-vdW": 2.11, "RPBE": 2.08}, {"member": "W(110)", "rev-vdW-DF2": 2.04, "r²SCAN+rVV10": 2.09, "optB88-vdW": 2.07, "RPBE": 2.04}], "agreement": {"margin": 0.05, "all methods but RPBE": {"on_each_member's_sign": {"agree": 12, "disagree": 0}, "on_each_pair's_order": {"agree": 57, "disagree": 0, "too_close_to_tell": 9}}, "all methods": {"on_each_member's_sign": {"agree": 12, "disagree": 0}, "on_each_pair's_order": {"agree": 51, "disagree": 1, "too_close_to_tell": 14}}, "r²SCAN+rVV10 against rev-vdW-DF2": {"on_each_member's_sign": {"agree": 12, "disagree": 0}, "on_each_pair's_order": {"agree": 58, "disagree": 0, "too_close_to_tell": 8}, "mean_difference": 0.0558, "mean_absolute_difference_as_percent_of_the_mean_size": 3.0, "mean_absolute_difference_in_changes_between_members_as_percent_of_their_mean_size": 10.9}, "optB88-vdW against rev-vdW-DF2": {"on_each_member's_sign": {"agree": 12, "disagree": 0}, "on_each_pair's_order": {"agree": 57, "disagree": 0, "too_close_to_tell": 9}, "mean_difference": 0.0242, "mean_absolute_difference_as_percent_of_the_mean_size": 1.5, "mean_absolute_difference_in_changes_between_members_as_percent_of_their_mean_size": 6.4}, "RPBE against rev-vdW-DF2": {"on_each_member's_sign": {"agree": 12, "disagree": 0}, "on_each_pair's_order": {"agree": 52, "disagree": 0, "too_close_to_tell": 14}, "mean_difference": -0.0983, "mean_absolute_difference_as_percent_of_the_mean_size": 5.3, "mean_absolute_difference_in_changes_between_members_as_percent_of_their_mean_size": 18.4}}}, {"quantity": "the barrier, as the rise from the reactants to the highest of them, the top and the products, in eV", "methods_and_checks": ["Plane-wave PAW DFT. rev-vdW-DF2 made the structures and vibrations, from starts that learned potentials proposed, and r²SCAN+rVV10, optB88-vdW and RPBE are single points on those structures. optB88-vdW is close kin to rev-vdW-DF2, so their agreement shows little, and RPBE has no dispersion, so it binds large fragments too weakly. A star marks what is adsorbed. Each fragment is alone in its cell on a clean face, where a film that grows is crowded and rough. Energies are electronic, with no zero-point energy unless they say so. Against 15 barriers of small molecules on Ru, Rh, Ir and NiAl, derived from measurements (three are those of functionals that match molecular beams, one of them RPBE), the mean absolute error was 0.41 eV (46% of the mean size) in rev-vdW-DF2, 0.50 (55%) in r²SCAN+rVV10, 0.35 (39%) in optB88-vdW and 0.16 (18%) in RPBE. On average rev-vdW-DF2 put the 7 from the gas 0.56 eV (77%) too low, the 5 splittings on the surface 0.29 eV (31%) too low and the 3 recombinations 0.28 eV (22%) too high. In rev-vdW-DF2, 29 differences between them of over 0.2 eV (0.87 on average) were 58% off, and 86% had the right sign. So rev-vdW-DF2 missed our pass mark (0.2 eV and 25%, with differences under 50% off and 85% right in sign). RPBE met it. Trends between faces are barely tested. No measured case had a halogen, a precursor or a large ligand, or was on Mo or a silicide."], "members": [{"member": "Ir(100)", "rev-vdW-DF2": 1.95, "r²SCAN+rVV10": 2.09, "optB88-vdW": 2.01, "RPBE": 1.95}, {"member": "Ir(111)", "rev-vdW-DF2": 2.23, "r²SCAN+rVV10": 2.35, "optB88-vdW": 2.3, "RPBE": 2.25}, {"member": "Ir(211)", "rev-vdW-DF2": 1.95, "r²SCAN+rVV10": 2.1, "optB88-vdW": 1.99, "RPBE": 1.92}, {"member": "Mo(110)", "note": "On the lowest proposed path DFT couldn't converge this step's saddle, so the barrier is only an estimate, which may be too high or too low.", "rev-vdW-DF2": 2.57, "r²SCAN+rVV10": 2.69, "optB88-vdW": 2.65, "RPBE": 2.55}, {"member": "Mo(111)", "note": "On the lowest proposed path DFT couldn't converge this step's saddle, so the barrier is only an estimate, which may be too high or too low. ", "rev-vdW-DF2": 1.57, "r²SCAN+rVV10": 1.62, "optB88-vdW": 1.61, "RPBE": 1.47}, {"member": "Mo(321)", "note": "On the lowest proposed path DFT couldn't converge this step's saddle, so the barrier is only an estimate, which may be too high or too low.", "rev-vdW-DF2": 1.68, "r²SCAN+rVV10": 1.72, "optB88-vdW": 1.74, "RPBE": 1.73}, {"member": "Pt(111)", "rev-vdW-DF2": 2.32, "r²SCAN+rVV10": 2.5, "optB88-vdW": 2.34, "RPBE": 2.37}, {"member": "Rh(100)", "rev-vdW-DF2": 2.0, "r²SCAN+rVV10": 2.15, "optB88-vdW": 2.07, "RPBE": 2.0}, {"member": "Rh(111)", "rev-vdW-DF2": 2.42, "r²SCAN+rVV10": 2.57, "optB88-vdW": 2.47, "RPBE": 2.44}, {"member": "Rh(211)", "rev-vdW-DF2": 1.87, "r²SCAN+rVV10": 2.03, "optB88-vdW": 1.93, "RPBE": 1.89}, {"member": "Ru(0001)", "rev-vdW-DF2": 2.47, "r²SCAN+rVV10": 2.6, "optB88-vdW": 2.51, "RPBE": 2.47}, {"member": "W(110)", "note": "On the lowest proposed path DFT couldn't converge this step's saddle, so the barrier is only an estimate, which may be too high or too low.", "rev-vdW-DF2": 2.51, "r²SCAN+rVV10": 2.66, "optB88-vdW": 2.58, "RPBE": 2.51}], "agreement": {"margin": 0.05, "all methods but RPBE": {"on_each_member's_sign": {"agree": 12, "disagree": 0}, "on_each_pair's_order": {"agree": 59, "disagree": 0, "too_close_to_tell": 7}}, "all methods": {"on_each_member's_sign": {"agree": 12, "disagree": 0}, "on_each_pair's_order": {"agree": 58, "disagree": 0, "too_close_to_tell": 8}}, "r²SCAN+rVV10 against rev-vdW-DF2": {"on_each_member's_sign": {"agree": 12, "disagree": 0}, "on_each_pair's_order": {"agree": 60, "disagree": 0, "too_close_to_tell": 6}, "mean_difference": 0.128, "mean_absolute_difference_as_percent_of_the_mean_size": 6.0, "mean_absolute_difference_in_changes_between_members_as_percent_of_their_mean_size": 11.2}, "optB88-vdW against rev-vdW-DF2": {"on_each_member's_sign": {"agree": 12, "disagree": 0}, "on_each_pair's_order": {"agree": 60, "disagree": 0, "too_close_to_tell": 6}, "mean_difference": 0.055, "mean_absolute_difference_as_percent_of_the_mean_size": 2.6, "mean_absolute_difference_in_changes_between_members_as_percent_of_their_mean_size": 5.0}, "RPBE against rev-vdW-DF2": {"on_each_member's_sign": {"agree": 12, "disagree": 0}, "on_each_pair's_order": {"agree": 59, "disagree": 0, "too_close_to_tell": 7}, "mean_difference": 0.000833, "mean_absolute_difference_as_percent_of_the_mean_size": 1.2, "mean_absolute_difference_in_changes_between_members_as_percent_of_their_mean_size": 10.7}}}]}